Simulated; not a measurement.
{"kind": "the pinning of a ferroelectric domain wall by a point defect", "material": "LiNbO₃", "phase": "the lithium niobate structure (R3c, on hexagonal axes), whose non-polar parent is R-3c", "condition": "on its own relaxed lattice", "wall": "180° wall on (11-20), the Y wall", "defect": "N in place of O, with a charge of −1", "site": "at (0.625, 0.875, 0.25) of the non-polar parent's rhombohedral cell", "method": "Plane-wave PAW DFT at 0 K, with no applied field and no zero-point energy, in our DFT code, whose builds are named with the runs below. The main method is r²SCAN+rVV10, on whose forces the structures were relaxed. The periodic cell has 220 sites and two walls, and is 28 Å long. Its vectors are held at the clean cell's, midway through a step. The defect repeats every 8.9 Å along the wall, one to 82 Å², and every energy is for that area. A uniform background balances its charge, with no correction. Its images make a charged sheet, whose field can attract a wall that is more polarisable than a domain. One wall was put at 4 places, 2.6 Å apart. At each, the defect began on its own site, wherever the switching had carried that, and its diffusion wasn't searched. Deep in a domain the defect lies 8.0 Å or more from either wall. Each time DFT relaxed it, the learned potential PET-MAD then relaxed 11 shaken copies, and DFT tried the lowest other forms that it found, and those from the wall's other places, if any. A wall's stated distance leaves out any slide or lean of under a fifth of a step. At its lowest place, the host's moves and any empty site count from a clean cell whose wall lies only about there, which can shift them by 0.1 Å or more. A climbing elastic band joins each place to the next. It began on the clean wall's path, and on another too where PET-MAD found a lower one from other orders of the moving rows. The values in r²SCAN, PBEsol, LDA and HSE06 are single points on the main method's structures, stretched to each one's own lattice, which tend to agree better than separate relaxations would. A step has separate humps for Li's and Nb's crossings, and the LDA's higher one can differ from the main method's, so no barrier is given in the LDA, and its energies at the bands' tops may lie under its own tops. Our DFT code's energies are on a shifted 2×2×1 k-mesh, at a cutoff of 540 eV (510 in HSE06). Its search for lower electronic states was on for each of those points, which were closed shells, without spin.", "numerical_checks": "For 55 cases in AlN, GaN and ZnO, a cell of 1.5 or 2 times the area, with longer columns, changed 54 bindings by 0.012 eV on average (7% of their mean size, and 0.15 eV at most, though some under 0.04 eV rose by half or more), and one by 0.22 eV, or 46% (GaN's N vacancy with a charge of +3, which took another form in the wider cell). But the barrier through the defect, less the clean wall's, fell in 46 of the 47 that have one, on average by about 100% of its mean size, and in nine enough to change its sign. For three defects in PbTiO₃, at 2.25 times the area, those two changes were 27% and 87%. For six at HfO₂'s Pbca wall, at twice the area, they were 7% and 104%, and for a charged vacancy the second changed sign. At another of HfO₂'s (010) walls three bindings fell by 8 to 38%, most for a charged vacancy that had held the wall partway through a step. So barriers, and such bindings, hold only for the cell that is named. Other walls of fluorites, and the niobates, hadn't been compared so. In 16 cases VASP's bindings on the same structures differed by 4% on average. Three times as many shaken copies changed none of 15 defects in AlN, HfO₂ and PbTiO₃ by over 1 meV, but shakes can miss a lower form altogether. Only fluorites can have had such starts, and the method says if they did. ", "series": ["The 180° wall on (11-20), the Y wall, in LiNbO₃, on its own relaxed lattice, with a defect at (0.625, 0.875, 0.25) of the non-polar parent's rhombohedral cell, in a supercell of 220 sites, changing the defect"], "lab_check": "No measured barrier or binding energy was found, nor any directly measured wall energy, so those are unchecked. The main method met all three marks on walls' structure, which were set beforehand. Across LiNbO₃'s Y wall Nb's shift changes by 55.5 pm, against an imaged 55 (1% more), and goes from −90% to +90% in 4.8 Å, against 2.6 to 5.2 (arXiv:1807.06525). The Y wall is 11% lower than the X wall, and is the one that real domains favour (as quoted in arXiv:1611.02059).", "doubts": ["Some of these results are doubtful; see the notes after them."], "frame": "The wall lies in the xy plane, with the domain A above it and B below, and a step moves it upwards, so that B grows. From the non-polar parent, A's cations are shifted against its anions towards +x, and B's towards −x, and at a 90° wall both towards +z as well. A row is a line of atoms along x.", "meanings": "The binding energy is how far the lowest of the wall's places lies below the defect deep in the domain that it prefers. It's about zero or negative for a defect that repels the wall. The highest climb is the largest rise from any place to a later one as the wall passes, where steps beyond those calculated are taken to have the clean barrier.", "binding_energy_eV": {"r²SCAN+rVV10": -0.005, "r²SCAN": -0.007, "PBEsol": -0.013, "LDA": -0.008, "HSE06": -0.003}, "energy_deep_in_B_less_that_deep_in_A_eV": {"r²SCAN+rVV10": 0.033, "r²SCAN": 0.034, "PBEsol": 0.032, "LDA": 0.029, "HSE06": 0.034}, "clean_wall's_barrier_eV": {"r²SCAN+rVV10": 0.212, "r²SCAN": 0.214, "PBEsol": 0.172}, "barrier_of_the_step_through_the_defect_upwards_and_downwards_eV": {"r²SCAN+rVV10": [0.249, 0.137], "r²SCAN": [0.236, 0.122], "PBEsol": [0.206, 0.126], "HSE06": [0.222, 0.101]}, "highest_climb_to_pass_the_defect_upwards_and_downwards_eV": {"r²SCAN+rVV10": [0.254, 0.221], "r²SCAN": [0.248, 0.214], "PBEsol": [0.219, 0.187], "HSE06": [0.253, 0.219]}, "as_the_wall_passes": {"states": ["defect deep in A", "wall 4.8 Å below the defect", "top of band 1", "wall 2.3 Å below the defect", "top of band 2", "wall 0.3 Å above the defect", "top of band 3", "wall 2.9 Å above the defect", "defect deep in B"], "energies_eV": {"r²SCAN+rVV10": [0.0, 0.046, 0.21, 0.005, 0.254, 0.117, 0.248, 0.056, 0.033], "r²SCAN": [0.0, 0.048, 0.21, 0.007, 0.242, 0.12, 0.237, 0.055, 0.034], "PBEsol": [0.0, 0.049, 0.183, 0.013, 0.219, 0.093, 0.208, 0.058, 0.032], "LDA": [0.0, 0.05, 0.158, 0.008, 0.224, 0.084, 0.222, 0.067, 0.029], "HSE06": [0.0, 0.045, 0.209, 0.003, 0.225, 0.124, 0.215, 0.048, 0.034]}}, "in_r²SCAN+rVV10": {"clean_wall_energy_mJ_per_m2": 174, "single_domain": {"lattice_Å": {"a": 5.117, "c": 13.838}, "change_of_polarisation_as_the_wall_passes_by_Berry_phases_µC_per_cm2": 165.4}, "deep_in_A": {"N in place of O": {"distances_to_the_nearest_counter_ions_Å": [1.85, 1.95, 2.09, 2.24, 3.3, 3.46], "Bader_charge": -1.47}, "furthest_move_of_a_host_atom": "Nb, by 0.14 Å"}, "deep_in_B": {"N in place of O": {"distances_to_the_nearest_counter_ions_Å": [1.84, 1.98, 2.08, 2.23, 3.3, 3.47], "Bader_charge": -1.47}, "furthest_move_of_a_host_atom": "Nb, by 0.10 Å"}, "at_the_lowest_of_the_wall's_places": {"N in place of O": {"distances_to_the_nearest_counter_ions_Å": [1.83, 2.0, 2.07, 2.26, 3.33, 3.44], "Bader_charge": -1.47}, "furthest_move_of_a_host_atom": "Nb, by 0.13 Å"}}, "from_the_last_filled_level_to_the_first_empty_one_on_the_k-mesh_deep_in_A_deep_in_B_and_at_the_lowest_place_eV": {"r²SCAN+rVV10": [2.95, 2.93, 2.92], "HSE06": [3.8, 3.78, 3.78], "with_the_walls_and_no_defect": {"r²SCAN+rVV10": 3.61, "HSE06": 4.6}}, "structure_in_r²SCAN+rVV10": {"about": "The atoms within 3.9 Å of the defect at the lowest of the wall's places, in Å from it.", "atoms": ["N 0.000 0.000 0.000", "Nb -0.914 1.279 -0.937", "Nb 1.359 -0.097 1.469", "Li 0.695 -1.676 -1.004", "Li -1.657 -0.127 1.535", "O -0.032 -1.552 2.255", "O 0.007 1.201 2.490", "O 2.331 -1.462 0.562", "O -2.344 1.519 0.535", "O 2.325 1.402 0.895", "O -2.331 -0.077 -1.671", "O -0.014 2.899 -0.354", "O 0.065 1.230 -2.661", "O -2.346 -1.810 0.638", "O 2.398 -0.306 -2.002", "O 0.006 -3.272 -0.071", "Li 0.687 2.874 1.539", "O 0.174 -1.634 -2.936", "Li 3.017 1.315 -0.996", "Nb -0.919 -3.032 1.552", "Nb 1.113 -0.116 -3.520", "Nb -3.260 -1.603 -1.050"]}, "notes_on_the_results": {"doubts": ["By symmetry the defect's site is alike in both domains, so the 0.03 eV between them comes from the cell's size, the walls' potential or a missed form."]}, "run_times": ["r²SCAN+rVV10 relaxation of the unit cell in our DFT code, with starts or steps proposed by the learned potential PET-MAD, and its Berry phases (10 atoms): 77 s on 8 vCPUs (AMD EPYC).", "r²SCAN+rVV10 relaxations and elastic bands of a clean wall in our DFT code, with starts or steps proposed by the learned potential PET-MAD (110 atoms): 1,343 s on 8 vCPUs (AMD EPYC).", "r²SCAN+rVV10 single points in our DFT code, with a search for lower electronic states, 3 runs (110 to 220 atoms): 279 to 1,583 s each on 16 vCPUs (AMD EPYC, Intel Xeon).", "r²SCAN+rVV10 relaxations and elastic bands of the clean wall in the defect's cell, in our DFT code, with starts or steps proposed by the learned potential PET-MAD (220 atoms): 1,283 s on 32 vCPUs (AMD EPYC).", "r²SCAN+rVV10 relaxations of the defect with the wall at one place, in our DFT code, with starts or steps proposed by the learned potential PET-MAD, 6 runs (220 atoms): 214 to 1,115 s each on 16 vCPUs (AMD EPYC, Intel Xeon).", "r²SCAN+rVV10 relaxations in our DFT code, where the defect's forms at the wall's places differed, from each other's: 12 s on 16 vCPUs (Intel Xeon).", "r²SCAN+rVV10 elastic bands of one step of the wall, in our DFT code, with starts or steps proposed by the learned potential PET-MAD, 3 runs (220 atoms): 1,290 to 3,010 s each on 16 vCPUs (AMD EPYC, Intel Xeon).", "r²SCAN relaxation of the unit cell in our DFT code, with starts or steps proposed by the learned potential PET-MAD, and its Berry phases (10 atoms): 94 s on 8 vCPUs (AMD EPYC).", "r²SCAN single points in our DFT code, with a search for lower electronic states, 2 runs (220 atoms): 487 to 2,189 s each on 16 vCPUs (AMD EPYC, Intel Xeon).", "PBEsol relaxation of the unit cell in our DFT code, with starts or steps proposed by the learned potential PET-MAD, and its Berry phases (10 atoms): 50 s on 8 vCPUs (AMD EPYC).", "PBEsol single points in our DFT code, with a search for lower electronic states, 2 runs (220 atoms): 149 to 996 s each on 16 vCPUs (AMD EPYC, Intel Xeon).", "LDA relaxation of the unit cell in our DFT code, with starts or steps proposed by the learned potential PET-MAD, and its Berry phases (10 atoms): 43 s on 8 vCPUs (AMD EPYC).", "LDA single points in our DFT code, with a search for lower electronic states, 2 runs (220 atoms): 140 to 524 s each on 16 vCPUs (AMD EPYC, Intel Xeon).", "HSE06 relaxation of the unit cell in our DFT code, with starts or steps proposed by the learned potential PET-MAD (10 atoms): 138 s on 8 vCPUs (AMD EPYC).", "HSE06 single points in our DFT code, with a search for lower electronic states (220 atoms): 99 s on one H200.", "HSE06 single points in our DFT code, with a search for lower electronic states (220 atoms): 156 s on one H100."]}